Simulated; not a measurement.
{"formula": "WO3", "space_group": "P2_1/c", "property": "the gap and the moments in a hybrid functional", "method": {"name": "a hybrid functional, starting from the crystal as relaxed in r²SCAN", "program": "dft", "settings": {"hybrid": "PBE0"}, "run_in": "PBE0", "as_run": ["The DFT code calculated the crystal as relaxed in r²SCAN, with no atom moved, in PBE0, which has 25% exact exchange at every range, with the rest of exchange and correlation from PBE."], "in_general": "Bands and any moments are made self-consistent in the hybrid from the ground state's magnetic order, with atoms held and without spin–orbit coupling. The less a crystal screens, the more exact exchange it needs. In our tests against 125 nonmagnetic solids' measured gaps, HSE06 was mostly nearer where PBE0 gave under 5 eV, which averaged 0.5 too wide. PBE0 was nearer above. Beyond 6.5 eV both fell short. The DFT code gives the levels and the moments, and our own scripts find the band edges among them."}, "notes": ["The DFT code calculated the crystal as relaxed in r²SCAN, with no atom moved, in PBE0, which has 25% exact exchange at every range, with the rest of exchange and correlation from PBE."], "values": {"band_gap_by_PBE0_in_eV": 3.67}, "structure": {"cell": {"a": 7.341, "b": 7.554, "c": 10.603, "beta": 133.12}, "sites": [["W", "4e", 0.0331, 0.0301, 0.2807], ["W", "4e", 0.4688, 0.5255, 0.7168], ["O", "4e", 0.0229, 0.2406, 0.7353], ["O", "4e", 0.2134, 0.0106, 0.9951], ["O", "4e", 0.2238, 0.0355, 0.5055], ["O", "4e", 0.2787, 0.5339, 0.2787], ["O", "4e", 0.2801, 0.5336, 0.7807], ["O", "4e", 0.5026, 0.7405, 0.2206]], "relaxed_in": "r²SCAN", "starting_structure": "a measured one from the Crystallography Open Database"}, "notes_on_the_results": {"notes": ["Band gap (PBE0): 3.67 eV, direct, at Γ. r²SCAN's own gap is 2.04 eV, and direct."]}, "run_times": {"this_calculation": ["PBE0 single point with band energies (32 atoms, 3×3×3 k-mesh, bands at 6 k-points): 60 s on 16 vCPUs (AMD EPYC)."]}}